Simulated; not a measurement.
{"formula": "V3Si", "space_group": "Pm-3n", "property": "phonon spectrum", "method": {"name": "harmonic phonons by finite displacements in r²SCAN", "program": "The DFT code for the forces and phonopy 4.13 for the interpolation, with our own scripts for the force constants and sums", "known_error": "In our tests on crystals that r²SCAN makes magnetic metals, the highest optical frequency at Γ, without any longitudinal shift, was typically 4% from the measured one and at worst 19% (12 crystals), but it gave a stable ferromagnet (hcp Co) a large imaginary mode in two programs."}, "notes": ["The force constants are from frozen waves at 5 distinct wavevectors, on a superlattice that is at least 13 Å across.", "The electrons are smeared by 0.15 eV, which weakens any anomaly that comes from the Fermi surface.", "The sums over the modes are given whether or not the crystal survives to each temperature, and leave out anharmonicity, thermal expansion, the electrons' part and the spins' part.", "The k-points can move a metal's low modes far: in our tests a denser mesh raised one by half in one metal, and made a large imaginary one real in another.", "The spectrum is that of this magnetic state, and weak moments that the real metal lacks could hide an instability.", "An instability that the Fermi surface causes between the calculated wavevectors could be missed, as could a weak one to a uniform strain.", "The Debye temperature is that of a Debye spectrum with the same mean frequency, and can lie far from the usual one, which rests on the sound waves.", "The dispersion's lines are in the reciprocal axes of the conventional cell, and run from Γ up to the wave that doubles the primitive cell. A point with * is interpolated, which is least sure for the lowest branches, and can make a real mode imaginary."], "caution": "The crystal's structure or ground state is in some doubt; see the notes after the results.", "structure": {"cell": {"a": 4.677}, "sites": [["V", "6c", 0.25, 0, 0.5], ["Si", "2a", 0, 0, 0]], "relaxed_in": "r²SCAN", "starting_structure": "a measured one from the Crystallography Open Database"}, "values": {"has_imaginary_modes": false, "highest_frequency_cm-1": 359, "optical_frequencies_at_gamma_cm-1": [129, 129, 129, 169, 169, 169, 192, 192, 192, 196, 231, 231, 231, 240, 240, 342, 342, 342, 350, 350, 350], "frequencies_at_zone_boundary_cm-1": {"X": [123, 123, 126, 126, 160, 160, 191, 191, 196, 196, 207, 207, 236, 236, 240, 240, 258, 258, 335, 335, 345, 345, 351, 351], "M": [134, 153, 153, 188, 188, 195, 198, 201, 207, 207, 235, 236, 236, 240, 244, 261, 261, 275, 326, 342, 352, 352, 357, 357], "R": [192, 192, 192, 192, 203, 203, 203, 203, 203, 203, 212, 212, 238, 238, 238, 238, 238, 238, 358, 358, 358, 358, 358, 358]}, "dispersion_cm-1": {"(ζ, 0, 0)": {"ζ = 0": [0, 0, 0, 129, 129, 129, 169, 169, 169, 192, 192, 192, 196, 231, 231, 231, 240, 240, 342, 342, 342, 350, 350, 350], "ζ = 1/8*": [36, 36, 55, 132, 135, 135, 168, 172, 172, 193, 196, 196, 205, 229, 229, 233, 243, 244, 340, 343, 343, 349, 350, 350], "ζ = 1/4*": [72, 72, 107, 141, 142, 142, 168, 180, 180, 200, 209, 209, 220, 224, 224, 240, 249, 251, 336, 344, 344, 345, 350, 350], "ζ = 3/8*": [102, 102, 138, 138, 152, 155, 165, 189, 189, 205, 213, 213, 229, 229, 231, 246, 253, 257, 334, 340, 345, 345, 351, 351], "ζ = 1/2": [123, 123, 126, 126, 160, 160, 191, 191, 196, 196, 207, 207, 236, 236, 240, 240, 258, 258, 335, 335, 345, 345, 351, 351]}, "(ζ, ζ, 0)": {"ζ = 0": [0, 0, 0, 129, 129, 129, 169, 169, 169, 192, 192, 192, 196, 231, 231, 231, 240, 240, 342, 342, 342, 350, 350, 350], "ζ = 1/8*": [26, 52, 89, 134, 141, 142, 171, 175, 176, 191, 200, 202, 214, 228, 232, 232, 244, 245, 340, 341, 344, 349, 350, 350], "ζ = 1/4*": [68, 102, 141, 160, 164, 167, 181, 194, 194, 201, 218, 222, 223, 224, 234, 244, 248, 255, 334, 342, 346, 348, 349, 350], "ζ = 3/8*": [113, 140, 149, 182, 188, 192, 193, 196, 209, 215, 218, 230, 238, 238, 241, 247, 259, 269, 328, 342, 349, 350, 354, 354], "ζ = 1/2": [134, 153, 153, 188, 188, 195, 198, 201, 207, 207, 235, 236, 236, 240, 244, 261, 261, 275, 326, 342, 352, 352, 357, 357]}, "(ζ, ζ, ζ)": {"ζ = 0": [0, 0, 0, 129, 129, 129, 169, 169, 169, 192, 192, 192, 196, 231, 231, 231, 240, 240, 342, 342, 342, 350, 350, 350], "ζ = 1/8*": [48, 48, 109, 139, 147, 147, 175, 178, 178, 196, 196, 209, 222, 230, 231, 231, 245, 245, 340, 342, 342, 348, 350, 350], "ζ = 1/4": [109, 109, 164, 165, 173, 173, 197, 197, 212, 212, 218, 227, 234, 236, 236, 244, 244, 252, 338, 344, 344, 346, 351, 351], "ζ = 3/8*": [162, 162, 186, 186, 186, 186, 202, 202, 223, 224, 224, 232, 232, 232, 242, 243, 243, 249, 347, 353, 353, 354, 355, 355], "ζ = 1/2": [192, 192, 192, 192, 203, 203, 203, 203, 203, 203, 212, 212, 238, 238, 238, 238, 238, 238, 358, 358, 358, 358, 358, 358]}}, "density_of_states": {"bin_width_cm-1": 20, "percent_of_modes": [0, 0, 0, 1, 1, 2, 4, 6, 7, 12, 12, 17, 12, 1, 0, 0, 4, 21]}, "mean_frequency_cm-1": 236, "mean_frequency_by_element_cm-1": {"V": 210, "Si": 315}, "debye_temperature_of_the_mean_frequency_K": 453, "widest_gap_cm-1": 51, "branch_groups": [{"branches": 18, "range_cm-1": [0, 275], "kinetic_energy_percent": {"V": 94}}, {"branches": 6, "range_cm-1": [326, 359], "kinetic_energy_percent": {"Si": 82, "V": 18}}], "zero_point_energy_meV_per_atom": 44.0, "vibrational_free_energy_meV_per_atom": {"50 K": 44, "100 K": 42, "200 K": 31, "298 K": 10, "600 K": -95, "1000 K": -292}, "vibrational_entropy_J_per_K_mol_atoms": {"50 K": 0.9, "100 K": 5.3, "200 K": 16.1, "298 K": 24.5, "600 K": 40.9, "1000 K": 53.4}, "isochoric_heat_capacity_J_per_K_mol_atoms": {"50 K": 2.7, "100 K": 11.0, "200 K": 19.5, "298 K": 22.2, "600 K": 24.2, "1000 K": 24.7}, "isochoric_specific_heat_at_298_K_J_per_g_K": 0.492, "mean_on_site_force_constant_N_per_m": {"V": 142, "Si": 172}, "rms_displacement_along_one_axis_at_298_K_Å": {"V": 0.071, "Si": 0.07}, "rms_displacement_along_one_axis_at_0_K_Å": {"V": 0.042, "Si": 0.046}}, "measured": ["Measured: Debye temperature 530 K.", "Measured: Debye temperature 300 K (A15, from elastic constants).", "Measured: Debye temperature 410 K (A15, single crystal, calorimetric, nonirradiated).", "Measured: heat capacity 91.4 J/(mol K) (298.15 K).", "Measured: heat capacity 91.38 J/(mol K) (polycrystal, 298.15 K, about 99% pure, 1% V5Si3).", "Measured: heat capacity 90.8 J/(mol K) (298.15 K).", "Measured: standard entropy 101.46 J/(mol K) (298 K).", "Measured: standard entropy 101.46 J/(mol K), or 25.365 J/(K·mol of atoms) (298 K)."], "ground_state": {"method": "r²SCAN", "program": "dft", "energy_above_hull_meV_per_atom": 0, "magnetic_order": "ferromagnetic", "kind_of_order_is_decided_in_this_method": false}, "notes_on_the_results": {"notes": ["The zone's boundary is listed only where a wave doubles the cell. The softest mode there has 81% of its kinetic energy on V and 19% on Si, and moves the atoms mostly across the wavevector. V moves furthest.", "The forces are those of its calculated ferromagnetic order at 0 K.", "The remaining notes are on the crystal's structure and ground state.", "The magnetic order is undecided, since the lowest states are too close to rank with confidence. DFT often gives a metal weak moments that the real one lacks, so this one's may not be real."]}, "run_times": {"this_property": ["r²SCAN single point (8 atoms, 1,024 k-points, spin-polarised): 46 s on 4 vCPUs (Intel Xeon).", "r²SCAN single point, 10 runs (spin-polarised): from 97 s (8 atoms, 1,024 k-points) to 30 min (32 atoms, 256 k-points) on 16 vCPUs, summing to 80 min.", "phonopy, phonon spectrum and thermal properties from given force constants (8 atoms): 1 s on 4 vCPUs (AMD EPYC).", "phonopy, phonon density of states from given force constants (8 atoms): 2 s on 4 vCPUs (AMD EPYC).", "phonopy, phonon dispersion from given force constants (8 atoms): 2 s on 4 vCPUs (AMD EPYC).", "Together these used 21 vCPU-hours."]}}